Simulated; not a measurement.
{"series": "AlN with 4 Gd on cation sites, in a cell of 48 formula units, as a film", "what_changes": "the strain", "about": "These values are gathered from the members' own records, and the series may have further members that aren't given here. A pair of members is compared in the methods that have both. The methods disagree on it if two put it in opposite orders, each by more than any stated margin, and it's otherwise too close to tell if one is within that margin. Signs are counted likewise. A percentage is null where the mean size is within the margin. Agreement between methods doesn't show that they're right.", "quantities": [{"quantity": "the wurtzite phase's gap, in eV", "methods_and_checks": ["DFT, from structures that the learned potential PET-MAD proposed. Each semilocal functional has its own relaxations, and any other method is a single point on those of r²SCAN+rVV10. A film is a bulk cell, strained from its own composition's stress-free wurtzite phase. The gap counts a defect's level. The nearest checks against measurements follow. The HSE06 gap, against AlScN, AlBN, AlYN and ZnMgO films: 12% off on 13 values (mark 10%); the changes are 39% off; 7 of 8 go the right way. This missed our marks."], "members": [{"member": "-3%", "r²SCAN+rVV10": 4.25, "r²SCAN": 4.27, "PBEsol": 3.56, "LDA": 3.77, "HSE06": 5.01}, {"member": "-2%", "r²SCAN+rVV10": 4.2, "r²SCAN": 4.22, "PBEsol": 3.51, "LDA": 3.72, "HSE06": 4.96}, {"member": "-1%", "r²SCAN+rVV10": 4.13, "r²SCAN": 4.15, "PBEsol": 3.45, "LDA": 3.66, "HSE06": 4.9}, {"member": "0%", "r²SCAN+rVV10": 4.07, "r²SCAN": 4.09, "PBEsol": 3.39, "LDA": 3.61, "HSE06": 4.82}, {"member": "1%", "r²SCAN+rVV10": 4.0, "r²SCAN": 4.02, "PBEsol": 3.33, "LDA": 3.55, "HSE06": 4.75}, {"member": "2%", "r²SCAN+rVV10": 3.93, "r²SCAN": 3.94, "PBEsol": 3.26, "LDA": 3.5, "HSE06": 4.68}, {"member": "3%", "r²SCAN+rVV10": 3.84, "r²SCAN": 3.86, "PBEsol": 3.15, "LDA": 3.39, "HSE06": 4.55}], "agreement": {"margin": 0.03, "all methods": {"on_each_member's_sign": {"agree": 7, "disagree": 0}, "on_each_pair's_order": {"agree": 21, "disagree": 0}}, "r²SCAN against r²SCAN+rVV10": {"on_each_member's_sign": {"agree": 7, "disagree": 0}, "on_each_pair's_order": {"agree": 21, "disagree": 0}, "mean_difference": 0.0186, "mean_absolute_difference_as_percent_of_the_mean_size": 0.5, "mean_absolute_difference_in_changes_between_members_as_percent_of_their_mean_size": 1.6}, "PBEsol against r²SCAN+rVV10": {"on_each_member's_sign": {"agree": 7, "disagree": 0}, "on_each_pair's_order": {"agree": 21, "disagree": 0}, "mean_difference": -0.681, "mean_absolute_difference_as_percent_of_the_mean_size": 16.8, "mean_absolute_difference_in_changes_between_members_as_percent_of_their_mean_size": 5.8}, "LDA against r²SCAN+rVV10": {"on_each_member's_sign": {"agree": 7, "disagree": 0}, "on_each_pair's_order": {"agree": 21, "disagree": 0}, "mean_difference": -0.46, "mean_absolute_difference_as_percent_of_the_mean_size": 11.3, "mean_absolute_difference_in_changes_between_members_as_percent_of_their_mean_size": 12.1}, "HSE06 against r²SCAN+rVV10": {"on_each_member's_sign": {"agree": 7, "disagree": 0}, "on_each_pair's_order": {"agree": 21, "disagree": 0}, "mean_difference": 0.75, "mean_absolute_difference_as_percent_of_the_mean_size": 18.5, "mean_absolute_difference_in_changes_between_members_as_percent_of_their_mean_size": 11.1}}}, {"quantity": "the barrier to uniform reversal by the layered hexagonal structure, in meV per formula unit", "methods_and_checks": ["DFT, from structures that the learned potential PET-MAD proposed. Each semilocal functional has its own relaxations, and any other method is a single point on those of r²SCAN+rVV10. A film is a bulk cell, strained from its own composition's stress-free wurtzite phase. A barrier is its top over the starting state, so it leaves out the larger climb from any lower structure on the way. Barriers have no measured values. The nearest checks against measurements follow, for r²SCAN+rVV10. The steepest slope of a uniform reversal's energy against its polarisation, in stress-free cells, against alloy films' coercive fields: 4.0 times as large on 9 values (mark 50%). This missed our marks. In clamped AlScN it's 6 times. Films switch by nuclei and moving walls. That slope's relative changes, against those of coercive fields: the changes are 39% off; 12 of 14 go the right way. This met our marks."], "members": [{"member": "-3%", "r²SCAN+rVV10": 644.8, "r²SCAN": 631.4, "PBEsol": 616.9, "LDA": 639.0, "HSE06": 634.1}, {"member": "-2%", "r²SCAN+rVV10": 581.9, "r²SCAN": 579.5, "PBEsol": 541.1, "LDA": 558.3, "HSE06": 574.6}, {"member": "-1%", "r²SCAN+rVV10": 500.6, "r²SCAN": 501.8, "PBEsol": 459.1, "LDA": 472.1, "HSE06": 494.9}, {"member": "0%", "r²SCAN+rVV10": 424.7, "r²SCAN": 428.2, "PBEsol": 383.6, "LDA": 392.9, "HSE06": 420.5}, {"member": "1%", "r²SCAN+rVV10": 354.1, "r²SCAN": 359.4, "PBEsol": 314.0, "LDA": 320.1, "HSE06": 351.1}, {"member": "2%", "r²SCAN+rVV10": 288.0, "r²SCAN": 294.7, "PBEsol": 249.6, "LDA": 252.8, "HSE06": 286.2}, {"member": "3%", "r²SCAN+rVV10": 225.9, "r²SCAN": 233.6, "PBEsol": 189.6, "LDA": 190.4, "HSE06": 225.2}], "agreement": {"margin": 2.0, "all methods": {"on_each_member's_sign": {"agree": 7, "disagree": 0}, "on_each_pair's_order": {"agree": 21, "disagree": 0}}, "r²SCAN against r²SCAN+rVV10": {"on_each_member's_sign": {"agree": 7, "disagree": 0}, "on_each_pair's_order": {"agree": 21, "disagree": 0}, "mean_difference": 1.23, "mean_absolute_difference_as_percent_of_the_mean_size": 1.3, "mean_absolute_difference_in_changes_between_members_as_percent_of_their_mean_size": 4.3}, "PBEsol against r²SCAN+rVV10": {"on_each_member's_sign": {"agree": 7, "disagree": 0}, "on_each_pair's_order": {"agree": 21, "disagree": 0}, "mean_difference": -38.0, "mean_absolute_difference_as_percent_of_the_mean_size": 8.8, "mean_absolute_difference_in_changes_between_members_as_percent_of_their_mean_size": 2.7}, "LDA against r²SCAN+rVV10": {"on_each_member's_sign": {"agree": 7, "disagree": 0}, "on_each_pair's_order": {"agree": 21, "disagree": 0}, "mean_difference": -27.8, "mean_absolute_difference_as_percent_of_the_mean_size": 6.4, "mean_absolute_difference_in_changes_between_members_as_percent_of_their_mean_size": 5.9}, "HSE06 against r²SCAN+rVV10": {"on_each_member's_sign": {"agree": 7, "disagree": 0}, "on_each_pair's_order": {"agree": 21, "disagree": 0}, "mean_difference": -4.77, "mean_absolute_difference_as_percent_of_the_mean_size": 1.1, "mean_absolute_difference_in_changes_between_members_as_percent_of_their_mean_size": 2.2}}}, {"quantity": "the barrier on the lowest free path found, in meV per formula unit", "methods_and_checks": ["DFT, from structures that the learned potential PET-MAD proposed. Each semilocal functional has its own relaxations, and any other method is a single point on those of r²SCAN+rVV10. A film is a bulk cell, strained from its own composition's stress-free wurtzite phase. A barrier is its top over the starting state, so it leaves out the larger climb from any lower structure on the way. On a free path the rows of atoms needn't reverse in step, so its barrier depends on the cell's size. The main method is r²SCAN+rVV10. The other methods have only the saddle that is highest in the main one. Barriers have no measured values. The nearest checks against measurements follow, for r²SCAN+rVV10. The steepest slope of a uniform reversal's energy against its polarisation, in stress-free cells, against alloy films' coercive fields: 4.0 times as large on 9 values (mark 50%). This missed our marks. In clamped AlScN it's 6 times. Films switch by nuclei and moving walls. That slope's relative changes, against those of coercive fields: the changes are 39% off; 12 of 14 go the right way. This met our marks."], "members": [{"member": "-3%", "r²SCAN+rVV10": 73.9, "r²SCAN": 69.4, "PBEsol": 74.4, "LDA": 77.7, "HSE06": 69.5}, {"member": "-2%", "r²SCAN+rVV10": 72.0, "r²SCAN": 68.1, "PBEsol": 72.3, "LDA": 75.4, "HSE06": 68.1}, {"member": "-1%", "r²SCAN+rVV10": 72.0, "r²SCAN": 67.5, "PBEsol": 72.3, "LDA": 75.7, "HSE06": 67.9}, {"member": "0%", "r²SCAN+rVV10": 71.7, "r²SCAN": 68.4, "PBEsol": 70.6, "LDA": 73.4, "HSE06": 68.3}, {"member": "1%", "r²SCAN+rVV10": 68.5, "r²SCAN": 65.3, "PBEsol": 67.2, "LDA": 70.0, "HSE06": 65.1}, {"member": "2%", "r²SCAN+rVV10": 67.3, "r²SCAN": 64.5, "PBEsol": 65.2, "LDA": 67.8, "HSE06": 64.2}, {"member": "3%", "r²SCAN+rVV10": 62.0, "r²SCAN": 59.5, "PBEsol": 59.9, "LDA": 62.1, "HSE06": 59.4}], "agreement": {"margin": 2.0, "all methods": {"on_each_member's_sign": {"agree": 7, "disagree": 0}, "on_each_pair's_order": {"agree": 14, "disagree": 0, "too_close_to_tell": 7}}, "r²SCAN against r²SCAN+rVV10": {"on_each_member's_sign": {"agree": 7, "disagree": 0}, "on_each_pair's_order": {"agree": 14, "disagree": 0, "too_close_to_tell": 7}, "mean_difference": -3.53, "mean_absolute_difference_as_percent_of_the_mean_size": 5.1, "mean_absolute_difference_in_changes_between_members_as_percent_of_their_mean_size": 20.8}, "PBEsol against r²SCAN+rVV10": {"on_each_member's_sign": {"agree": 7, "disagree": 0}, "on_each_pair's_order": {"agree": 15, "disagree": 0, "too_close_to_tell": 6}, "mean_difference": -0.786, "mean_absolute_difference_as_percent_of_the_mean_size": 1.6, "mean_absolute_difference_in_changes_between_members_as_percent_of_their_mean_size": 29.2}, "LDA against r²SCAN+rVV10": {"on_each_member's_sign": {"agree": 7, "disagree": 0}, "on_each_pair's_order": {"agree": 15, "disagree": 0, "too_close_to_tell": 6}, "mean_difference": 2.1, "mean_absolute_difference_as_percent_of_the_mean_size": 3.0, "mean_absolute_difference_in_changes_between_members_as_percent_of_their_mean_size": 39.9}, "HSE06 against r²SCAN+rVV10": {"on_each_member's_sign": {"agree": 7, "disagree": 0}, "on_each_pair's_order": {"agree": 14, "disagree": 0, "too_close_to_tell": 7}, "mean_difference": -3.56, "mean_absolute_difference_as_percent_of_the_mean_size": 5.1, "mean_absolute_difference_in_changes_between_members_as_percent_of_their_mean_size": 16.3}}}, {"quantity": "the polarisation that reverses by the layered hexagonal structure, in μC/cm²", "methods_and_checks": ["DFT, from structures that the learned potential PET-MAD proposed. Each semilocal functional has its own relaxations, and any other method is a single point on those of r²SCAN+rVV10. A film is a bulk cell, strained from its own composition's stress-free wurtzite phase. The nearest checks against measurements follow, for r²SCAN+rVV10. The polarisation, against the remanent one of AlScN, AlBN, AlYN, AlGdN, GaScN and ZnMgO films: 7% off on 15 values (mark 10%); the changes are 37% off; 6 of 6 go the right way. This met our marks."], "members": [{"member": "-3%", "r²SCAN+rVV10": 142.4, "r²SCAN": 142.0, "PBEsol": 141.8, "LDA": 144.2}, {"member": "-2%", "r²SCAN+rVV10": 137.3, "r²SCAN": 136.9, "PBEsol": 136.5, "LDA": 138.8}, {"member": "-1%", "r²SCAN+rVV10": 132.3, "r²SCAN": 132.0, "PBEsol": 131.3, "LDA": 133.5}, {"member": "0%", "r²SCAN+rVV10": 127.3, "r²SCAN": 127.1, "PBEsol": 126.2, "LDA": 128.2}, {"member": "1%", "r²SCAN+rVV10": 122.4, "r²SCAN": 122.3, "PBEsol": 121.1, "LDA": 122.9}, {"member": "2%", "r²SCAN+rVV10": 117.6, "r²SCAN": 117.6, "PBEsol": 115.9, "LDA": 117.6}, {"member": "3%", "r²SCAN+rVV10": 112.7, "r²SCAN": 112.9, "PBEsol": 110.7, "LDA": 112.1}], "agreement": {"margin": 0.3, "all methods": {"on_each_member's_sign": {"agree": 7, "disagree": 0}, "on_each_pair's_order": {"agree": 21, "disagree": 0}}, "r²SCAN against r²SCAN+rVV10": {"on_each_member's_sign": {"agree": 7, "disagree": 0}, "on_each_pair's_order": {"agree": 21, "disagree": 0}, "mean_difference": -0.171, "mean_absolute_difference_as_percent_of_the_mean_size": 0.2, "mean_absolute_difference_in_changes_between_members_as_percent_of_their_mean_size": 2.0}, "PBEsol against r²SCAN+rVV10": {"on_each_member's_sign": {"agree": 7, "disagree": 0}, "on_each_pair's_order": {"agree": 21, "disagree": 0}, "mean_difference": -1.21, "mean_absolute_difference_as_percent_of_the_mean_size": 1.0, "mean_absolute_difference_in_changes_between_members_as_percent_of_their_mean_size": 4.6}, "LDA against r²SCAN+rVV10": {"on_each_member's_sign": {"agree": 7, "disagree": 0}, "on_each_pair's_order": {"agree": 21, "disagree": 0}, "mean_difference": 0.757, "mean_absolute_difference_as_percent_of_the_mean_size": 0.7, "mean_absolute_difference_in_changes_between_members_as_percent_of_their_mean_size": 7.9}}}]}